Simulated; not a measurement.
{"formula": "Pd7GaAs2", "space_group": "I4/mmm", "property": "optical response and colour of a metal", "method": {"name": "r²SCAN", "program": "dft", "known_error": "In our tests on 21 metals, its reflectance near 633 nm missed the measured one by 4 percentage points in the median, but by 19 to 28 in copper, TiN and AuAl₂, and in an earlier test by 38 in VN."}, "notes": ["The spectrum is that of independent particles, without local fields or spin–orbit coupling. The free electrons' damping isn't calculated, but taken as 0.1 eV. The transitions between bands are smeared by 0.1 eV, and their lifetimes, which would smooth peaks and dips, are left out.", "A reflectance is a flat surface's at normal incidence, and the colour is that of its mirror reflection in daylight. They and ε are means over polarisations. The film is free-standing and has that mean ε, and the sunlight is AM1.5G. The sphere is far smaller than the wavelength, and a value for a range is a mean over photon energy.", "The lowest plasmon is taken as the first energy at which ε₁ rises through zero with an ε₂ under 2, or under 5 if that zero is sharp."], "values": {"unscreened_plasma_energy_of_free_electrons_eV": 4.37, "least_unscreened_plasma_energy_over_polarisations_eV": 4.19, "polarisation_of_plasmon_and_onset": "along c", "lowest_plasmon_eV": null, "interband_onset_eV": null, "reflectance_percent": {"450 nm": 54, "550 nm": 61, "633 nm": 64, "650 nm": 64}, "permittivity_at_633_nm": {"ε1": -8.6, "ε2": 23}, "interband_ε2": {"0.5 eV": 47, "0.75 eV": 34, "1 eV": 33, "1.25 eV": 46, "1.5 eV": 31, "2 eV": 21, "3 eV": 11, "5 eV": 6.2}, "plasmonic_quality_−ε1/ε2_at_633_nm": 0.38, "colour_CIELAB": {"L*": 82, "a*": 1, "b*": 6, "C*": 7}, "sunlight_absorbed_by_an_opaque_piece_percent": 38, "daylight_through_a_10_nm_film_percent": 24, "width_of_hyperbolic_range_eV": 0.0, "absorption_of_a_small_sphere_in_water_um2_per_um3": {"400 to 700 nm": 18, "700 to 1350 nm": 4.0}, "mean_interband_ε2_from_800_to_2500_nm": 39}, "structure": {"cell": {"a": 3.966, "c": 20.183}, "sites": [["Pd", "2a", 0, 0, 0], ["Pd", "4d", 0, 0.5, 0.25], ["Pd", "8g", 0, 0.5, 0.0949], ["Ga", "2b", 0, 0, 0.5], ["As", "4e", 0, 0, 0.1698]], "relaxed_in": "r²SCAN", "starting_structure": "a calculated one from the Alexandria database"}, "ground_state": {"method": "r²SCAN", "program": "dft", "energy_above_hull_meV_per_atom": 31, "magnetic_order": "none"}, "notes_on_the_results": {"notes": ["The free electrons' plasma energy is 4.37 eV (4.2 across c and 4.7 along c). The plasmon is given for light polarised along c, where the crystal conducts best. That polarisation's ε₁ first rises through zero at 0.84 eV, but with an ε₂ of 37 that is too damped to count as a plasmon. That polarisation has no plasmon up to 24 eV.", "Up to 8 eV, the mean ε₂ of the transitions between bands has a local peak of 49 at 1.2 eV. For light polarised along c, the ε₂ of the transitions between bands is already over 1 at 0.3 eV, the lowest energy that is looked at, so no onset is given.", "At 633 nm, depending on the polarisation, it reflects 62% across c and 67% along c, a contrast of 5 points.", "The absorption of a small sphere of it in water has no strong, clear peak between 0.5 and 5 eV, but rises to 76 μm² per μm³ by 5 eV. The sphere's plasmon needs ε₁ near −3.5 and a small ε₂.", "From 5.41 eV to 6.57 eV, ε₁ is negative for one polarisation and positive for another, and that is the widest of several such stretches. But to count as hyperbolic it has to be larger in size than ε₂ in both, and no such range is 0.05 eV wide. Within that stretch it comes nearest at 6.32 eV, where ε is 0.69 + 4.8i across c and −0.61 + 4.6i along c."]}, "run_times": {"this_property": ["r²SCAN single point with independent-particle optics (10 atoms, 512 k-points, 171 bands, k·p interpolation between the k-points): 2.6 min on 4 vCPUs (AMD EPYC)."]}}